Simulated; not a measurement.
{"formula": "AgCuHgGeS4", "space_group": "I-4", "property": "point defect", "of": {"defect": "Hg on Ag's site"}, "method": {"name": "HSE06 supercell at one k-point, with the atoms held where r²SCAN left them after a search in PBEsol, and corrected for its size", "program": "VASP 6.6.1, with our DFT code for the band gap and the permittivities, and pydefect 0.10.1 for the correction", "known_error": "This sort of defect wasn't checked systematically, but donors' levels deeper than 0.1 eV were 0.3 eV from measured ones on average, and anion vacancies' 0.5 eV."}, "notes": ["Only the nearest neighbours are listed, so longer bonds may be left out.", "A shallow level's depth isn't the hybrid's own, since the model takes its mass and permittivity from the study in r²SCAN.", "The remaining notes are on the crystal's structure and ground state.", "r²SCAN puts Cu's and Ag's filled d levels too high, so such a compound's gap is typically 0.6 to 1.1 eV too narrow, and can close."], "caution": "Some of these results are doubtful; see the notes after them.", "structure": {"cell": {"a": 5.632, "c": 10.804}, "sites": [["Ag", "2a", 0, 0, 0], ["Cu", "2b", 0, 0, 0.5], ["Hg", "2c", 0, 0.5, 0.25], ["Ge", "2d", 0, 0.5, 0.75], ["S", "8g", 0.2051, 0.2579, 0.6237]], "relaxed_in": "r²SCAN", "starting_structure": "a calculated one from the Open Quantum Materials Database"}, "values": {"host_band_gap_eV": 1.04, "stable_charges": [1, 0], "transition_levels": [{"charges": "+1/0", "above_valence_band_eV": 1.04, "below_conduction_band_eV": 0.0, "kind": "shallow donor"}]}, "ground_state": {"method": "r²SCAN", "program": "our DFT code", "energy_above_hull_meV_per_atom": 6, "magnetic_order": "none"}, "notes_on_the_results": {"notes": ["Charges from +1 to −1 were calculated, in a supercell of 48 atoms whose images lie 10.4 Å apart. There, at one mean-value k-point, away from Γ, VASP relaxed seven defect structures with PBEsol, and then, with r²SCAN, the best at each charge that the defect held. A relaxation stops, often at its first step in the second functional, once it is predicted to gain under 4 meV more in the first or 8 meV in the second, and that gain is counted. One that runs out of steps may have up to 50 meV left. The size correction (after Kumagai and Oba) uses a static permittivity of 11.8 to 16.1 by axis, from our DFT code's perturbation theory with r²SCAN. That functional gives this crystal a direct gap of only 0.28 eV, so the permittivity is a rough one, from a coarse k-mesh that avoids the points of high symmetry.", "VASP then ran HSE06 on two of the defect's structures and on the perfect cell, with the atoms held. Those are the states that were stable in r²SCAN or might become so, and the hybrid hasn't tested any other charge. The valence-band top is the perfect cell's highest level, moved by r²SCAN's step from its k-point to the true top, and the gap of 1.0 eV is HSE06's by our DFT code. These values leave out spin–orbit coupling, which narrows the ground state's gap by 0.03 eV.", "As the Fermi level rises through the gap, the defect's charge goes from +1 to 0. (+1/0) is shallow: no deeper state of its electron was found, and a hydrogen-like model with a calculated band mass of 0.12 free-electron masses binds it by under 0.01 eV. No negative state was found to be stable in the gap.", "Counting from the valence-band top, the study from r²SCAN's energies, in the same gap, has (+1/0) shallow, under 0.01 eV from the conduction-band bottom by a hydrogen-like model.", "At a charge of +1, it has 4 S at 2.58 Å, where Ag had 4 S at 2.53 Å.", "In HSE06 some of the charge is in a band at a charge of 0, so that state is left out.", "At a charge of −1 the extra electrons spread widely from each of the search's usual starting structures that settled in PBEsol, whose conduction band lies too low. So three distorted starting structures were relaxed again at a k-point where that band lies 0.40 eV higher. The lowest structure that kept those electrons localised gave no such state back at the usual k-point, with its atoms held. A DX centre isn't ruled out.", "These further numbers aren't settled. A state at a charge of 0 isn't counted, since some of the charge is in a band. If it is counted, then by HSE06's own states, at +1 and 0, (+1/0) lies 0.68 eV inside the conduction band. The energy of so spread an electron depends on the cell. At its one k-point, the perfect crystal's lowest empty level lies 1.00 eV above the conduction-band bottom, and the electron gains up to 0.13 eV by exchange with itself."]}, "run_times": {"this_property": ["Our DFT code, r²SCAN single point (8 atoms, 4×4×4 k-mesh): 8 s on 4 vCPUs (Intel Xeon Platinum 8488C).", "Our DFT code, HSE06 single point with band energies (8 atoms, 5×5×5 k-mesh, bands at 1 k-point): 70 s on 16 vCPUs (AMD EPYC).", "Our DFT code, r²SCAN single point with band energies (8 atoms, 5×5×5 k-mesh, bands at 4 k-points): 10 s on 4 vCPUs (AMD EPYC).", "Our DFT code, r²SCAN DFPT permittivity and Born charges with their ground state (8 atoms, 4×4×4 k-mesh): 6.6 min on 4 vCPUs (AMD EPYC).", "Our DFT code, r²SCAN DFPT Γ-point phonons with their ground state (8 atoms, 4×4×4 k-mesh): 6.0 min on 16 vCPUs (AMD EPYC).", "pydefect, finite-size charge corrections, 9 runs: 1 to 3 s each on 4 vCPUs (AMD EPYC), summing to 17 s.", "Its runs, timed or not, include those on the perfect crystal, and the semilocal search for the defect's structures."]}}